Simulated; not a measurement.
{"formula": "YInSe3", "space_group": "R3m", "property": "band gap", "method": {"name": "HSE06, without phonons or spin–orbit coupling, but for the values that name the coupling", "program": "dft", "known_error": "In our tests on 150 semiconductors to which it gave 1 to 4 eV, HSE06 missed the measured gap by 0.3 eV on average, and was up to about 1 eV too narrow in ionic ones."}, "notes": ["The change that spin–orbit coupling makes to the gap is from HSE06 made self-consistent with it.", "In our tests on 16 gaps under 4 eV, HSE06 with the coupling was 0.2 eV narrower than measured on average, and it can be 1 eV narrower in an ionic crystal."], "structure": {"cell": {"a": 4.138, "c": 28.933}, "sites": [["Y", "3a", 0, 0, 0], ["In", "3a", 0, 0, 0.1876], ["Se", "3a", 0, 0, 0.2752], ["Se", "3a", 0, 0, 0.4822], ["Se", "3a", 0, 0, 0.7157]], "relaxed_in": "r²SCAN+rVV10", "starting_structure": "a calculated one from the Open Quantum Materials Database"}, "values": {"band_gap_eV": 1.49, "gap_type": "direct", "valence_top_at": "Γ", "conduction_bottom_at": "Γ", "least_direct_gap_eV": 1.49, "band_gap_with_spin_orbit_eV": 1.34, "least_direct_gap_with_spin_orbit_eV": 1.34}, "ground_state": {"method": "r²SCAN+rVV10", "program": "dft", "energy_above_hull_meV_per_atom": 26, "band_gap_eV": 1.07, "magnetic_order": "none"}, "run_times": {"this_property": ["HSE06 single point with band energies (5 atoms, 121 k-points, bands at 1 k-point): 33 s on 16 vCPUs (AMD EPYC).", "r²SCAN+SOC single point with band energies (5 atoms, 49 k-points, with a search for the band edges over many further k-points): 7 s on 16 vCPUs (AMD EPYC).", "HSE06+SOC single point (5 atoms, 121 k-points): 94 s on 16 vCPUs (AMD EPYC).", "r²SCAN single point, 2 runs (5 atoms): 5 s (100 k-points) and 7 s (338 k-points) on 4 vCPUs.", "r²SCAN single point with band energies, 2 runs (5 atoms, 100 k-points): 4 s (bands at 3 k-points) and 11 s (bands at 59 k-points) on 4 vCPUs.", "Together these used 38 vCPU-minutes."]}}